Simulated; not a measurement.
{"formula": "Cr2AlC", "space_group": "R3m", "property": "phonon-limited electrical resistivity", "method": {"name": "An attempt at harmonic phonons and their coupling to the electrons by linear response in r²SCAN, without spin–orbit coupling, and then at the Boltzmann equation, whose result our own script scales to the converged plasma energy", "program": "dft", "known_error": "In our tests it gave 0.35 to 1.6 times the measured resistivities of 37 compounds, and typically 0.85 times."}, "notes": ["Spin fluctuations are left out, and if they are strong here they would add to the resistivity.", "The remaining notes are on the crystal's structure and ground state.", "r²SCAN puts the magnetic metals Cr, Fe and Co too low in energy beside many of their compounds, so one that has been made can seem unstable, most of all where that element is among its competing phases.", "r²SCAN can give a metal moments that are too large, or that the real one lacks, and can choose the wrong order."], "caution": "Some of these results are doubtful; see the notes after them.", "values": {"resistivity_300K_microohm_cm": null}, "structure": {"cell": {"a": 2.847, "c": 19.235}, "sites": [["Cr", "3a", 0, 0, 0], ["Cr", "3a", 0, 0, 0.2192], ["Al", "3a", 0, 0, 0.4424], ["C", "3a", 0, 0, 0.6099]], "relaxed_in": "r²SCAN", "starting_structure": "a calculated one from the Alexandria database"}, "ground_state": {"method": "r²SCAN", "program": "dft", "energy_above_hull_meV_per_atom": 18, "magnetic_order": "antiferromagnetic"}, "notes_on_the_results": {"notes": ["No value is given. The ground state has moments, which a run in PBEsol didn't keep, and this calculation is of the crystal without them.", "The run's numbers follow all the same. They may be far off.", "The DFT code relaxed the crystal again in r²SCAN, where its volume is 3.0% smaller. Linear response gave its harmonic phonons and their coupling to the electrons, on a mesh that stands for a supercell 11 Å wide. The electrons' smearing of 0.4 eV, with which the phonons were calculated, can hide a weak charge-density wave. For the sums over the Fermi surface, the phonons and their coupling were interpolated onto a much denser mesh.", "By the Boltzmann equation, phonons give a perfect crystal 14.1 μΩ cm at 300 K, as the inverse of its mean conductivity. It is 10.9 in the plane of a and b, and 34.4 along c.", "Carriers, in r²SCAN: a plasma energy of 4.09 eV, 0.65 states per eV per atom at the Fermi level, and a root mean square speed of 0.33 × 10⁶ m/s. The plasma energy is a root mean square over directions. It is 4.69 in the plane of a and b, and 2.50 along c.", "Scattering: λ = 0.23, and λ_tr = 0.25 with each collision counted by how much it turns the current. Half of λ_tr comes from phonons under 33.1 meV. The lifetime, by Drude's formula, is 20.7 fs.", "In μΩ cm, the resistivity is 1207 λ_tr over the square of the plasma energy in eV, times 0.82 for how fully 300 K excites the phonons, and times 0.97 for the rest: the current favours the states that scatter least, and the bands change within kT of the Fermi level. With only the temperature and the phonons' excitation changed, as in Ziman's formula, it rises by 0.452% per K at 300 K, and falls to 0.82 μΩ cm at 77 K, where that formula errs high. Half of the resistivity at 77 K comes from phonons under 27.7 meV.", "The mean free path, weighted by the current, is 7.27 nm. A square wire 8 nm wide along b, the best of three directions at right angles, would have 17.8 μΩ cm, if its walls scatter every electron diffusely. Wires in other directions may differ: in our two tests on cubic metals, they gave up to 7% more in NiAl, and about twice as much in ReO₃.", "By Drude's formula, the resistivity is scaled from the plasma energy on the Fermi surface's mesh to the converged one. The mean free path isn't scaled, and its change with the mesh isn't given. With an eighth of the points on the mesh for the Fermi surface, the resistivity comes out within 1%, and the wire's differs by under 1%. The full mesh's density of states is within 3% of the converged one. The phonons' own mesh wasn't refined.", "The remaining notes are on the crystal's structure and ground state.", "The crystal lies 18 meV per atom above another structure of this formula, one from the Materials Project in space group P6_3/mmc.", "In its magnetic order, a distortion strains the crystal by up to 0.8% and shifts atoms by up to 0.03 Å, which is averaged out in the structure that is given."]}, "run_times": {"this_property": ["r²SCAN single point (4 atoms, 256 k-points): 5 s on 4 vCPUs (AMD EPYC).", "r²SCAN relaxation (4 atoms, 1,024 k-points, 5 steps): 11 s on 4 vCPUs (AMD EPYC).", "r²SCAN relaxation (4 atoms, 6,125 k-points, 3 steps): 10 s on 16 vCPUs (AMD EPYC).", "r²SCAN DFPT electron–phonon coupling with its ground state, Boltzmann resistivity and Eliashberg equations (4 atoms, 864 k-points, 32-point q-mesh, 16,384-point fine k- and q-mesh): 10 min on 16 vCPUs (AMD EPYC).", "Together these used 2.8 vCPU-hours."]}}